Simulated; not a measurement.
{"step": "NO* → N* + O*", "face": "MnP-type RhSi(011)", "about": "Part of a network of reactions for the thermal atomic layer deposition of RhSi on itself. The slab was cut from the crystal at rev-vdW-DF2's lattice (a = 5.570, b = 3.107, c = 6.393 Å), and is 7.0 Å thick, with its lowest 50% of atoms held and Si outermost. In rev-vdW-DF2 it had the lowest surface energy of 38 endings of 9 low-index faces that aren't polar, each in its smallest cell, at chemical potentials midway between those of the film's equilibria with its two neighbouring solids. In rev-vdW-DF2's tests of this slab with Cl, CO and an adatom, a finer k-mesh than the energies' moved an energy of adsorption by up to 0.02 eV (1.2%), and more held layers by 0.05 eV (3.8%), where the percentages are of those energies' mean size. The film is taken to be this form of the crystal, though it may grow in another, or be amorphous.", "method": "Plane-wave PAW DFT in our DFT code. rev-vdW-DF2 made the structures and vibrations, from starts that learned potentials proposed, and r²SCAN+rVV10, optB88-vdW and RPBE are single points on those structures. optB88-vdW is close kin to rev-vdW-DF2, so their agreement shows little, and RPBE has no dispersion, so it binds large fragments too weakly. A star marks what is adsorbed. Each fragment is alone in its cell on a clean face, where a film that grows is crowded and rough. Energies are electronic, with no zero-point energy unless they say so. The slab is Rh48Si48, with its lowest 48 atoms held, in a cell of 1.58 nm² by 22.5 Å, with a dipole correction. Its k-mesh is 2×2 shifted for structures and 2×2 shifted for energies, which are extrapolated from a Gaussian smearing of 0.2 eV. Each energy had a search for lower electronic states. rev-vdW-DF2's also tested for a magnet, and the other methods have spin only where it found one. Wavenumbers are with the slab held still, so by the reduced mass the stretch of a bond to one of its atoms is too low, by up to about half where that atom is much the lighter. Reactants and products are each at their lowest found, and apart, from runs that aren't among those timed here. Atoms count as bonded within 1.22 times the sum of their covalent radii plus 0.1 Å, and hollows of different stacking aren't told apart.", "search": "The learned potential PET-MAD began 18 scans and 40 guesses with the bonds half made, and refined the lowest, which it also tried at 24 other places. Another learned potential climbed from 32 copies of the lowest tops. DFT tried 4 of the lowest paths, and a lower one may exist. Moves between sites and conformers are taken to be faster than the step. One calculator jumped between all these structures, which is the likely cause of any warning on its trajectory's energy.", "known_errors": ["Against 15 barriers of small molecules on Ru, Rh, Ir and NiAl, derived from measurements (three are those of functionals that match molecular beams, one of them RPBE), the mean absolute error was 0.41 eV (46% of the mean size) in rev-vdW-DF2, 0.50 (55%) in r²SCAN+rVV10, 0.35 (39%) in optB88-vdW and 0.16 (18%) in RPBE. On average rev-vdW-DF2 put the 7 from the gas 0.56 eV (77%) too low, the 5 splittings on the surface 0.29 eV (31%) too low and the 3 recombinations 0.28 eV (22%) too high. In rev-vdW-DF2, 29 differences between them of over 0.2 eV (0.87 on average) were 58% off, and 86% had the right sign. So rev-vdW-DF2 missed our pass mark (0.2 eV and 25%, with differences under 50% off and 85% right in sign). RPBE met it. Trends between faces are barely tested. No measured case had a halogen, a precursor or a large ligand, or was on Mo or a silicide.", "A random 162 steps were searched again on PET-MAD alone, about three times as hard and from another seed. In rev-vdW-DF2 its top was over 0.1 eV lower (about 14% of a typical barrier) in 24, and that much higher in 11. Only 10 of the lower ones were converged saddles that lead to the products, and those were at most 0.5 eV lower.", "As a test of the program alone, VASP made r²SCAN+rVV10 single points on the same structures for 1099 steps of smaller fragments without spin. Its barriers differed from our DFT code's by a mean 0.004 eV (0.6% of their mean size), and by at most 0.03."], "outcome": "The top is a saddle that was converged on DFT's forces, with a negative curvature along its mode. DFT relaxations from its two sides gave the structures before and after it. Those could stop at 0.05 eV/Å, so either may be a shelf and no true minimum.", "top_above_the_reactants_eV": {"rev-vdW-DF2": 0.38, "r²SCAN+rVV10": 0.39, "optB88-vdW": 0.35, "RPBE": 0.44, "range": "0.09 eV, 23% of their mean size (0.04 eV without RPBE)"}, "reaction_energy_eV": {"rev-vdW-DF2": -1.12, "r²SCAN+rVV10": -1.2, "optB88-vdW": -1.19, "RPBE": -1.08, "range": "0.12 eV, 10% of their mean size (0.08 eV without RPBE)", "signs": "agree"}, "rates": {"about": "By transition-state theory, at kT/h over the highest in free energy of the top and the two sides, with no tunnelling, diffusion or count of equivalent paths. Where two fragments meet, a constant is per site, and is to be multiplied by both coverages. The adsorbate's atoms vibrate harmonically on a rigid slab, with imaginary modes and those under 50 cm⁻¹ raised to that, which understates the entropy of what is loosely bound.", "°C": [200, 300, 400], "forward": {"rev-vdW-DF2_zero_point_change_to_the_top_eV": -0.04, "rev-vdW-DF2_prefactor_over_the_top_at_300_°C_per_s": "1.2e+13", "log10_rate_constant_per_s": {"rev-vdW-DF2": [9.4, 10.1, 10.5], "r²SCAN+rVV10": [9.3, 10.0, 10.5], "optB88-vdW": [9.7, 10.3, 10.8], "RPBE": [8.8, 9.6, 10.1], "range": [0.9, 0.7, 0.7], "range_without_RPBE": [0.4, 0.3, 0.3]}}, "backward": {"rev-vdW-DF2_zero_point_change_to_the_top_eV": -0.03, "rev-vdW-DF2_prefactor_over_the_top_at_300_°C_per_s": "6.7e+12", "log10_rate_constant_per_s": {"rev-vdW-DF2": [-2.9, -0.1, 1.8], "r²SCAN+rVV10": [-3.9, -0.9, 1.1], "optB88-vdW": [-3.3, -0.5, 1.5], "RPBE": [-3.1, -0.3, 1.7], "range": [1.0, 0.8, 0.7], "range_without_RPBE": [1.0, 0.8, 0.7]}}}, "in_rev-vdW-DF2": {"apart": {"NO*": "N to 1 Rh and 1 Si; O to 1 Si", "N*": "N to 2 Rh and 2 Si", "O*": "O to 1 Rh and 1 Si"}, "along_the_path": {"before": {"eV_against_the_top_on_the_structures_mesh": -0.37, "parting_N1–O2_Å": 1.45, "bonded": "N to 1 Rh and 1 Si; O to 1 Si"}, "top": {"eV_against_the_top_on_the_structures_mesh": 0.0, "parting_N1–O2_Å": 1.88, "bonded": "N to 1 Rh and 1 Si; O to 1 Si"}, "after": {"eV_against_the_top_on_the_structures_mesh": -1.32, "parting_N1–O2_Å": 3.6, "bonded": "N to 1 Rh and 2 Si; O to 1 Rh and 1 Si"}}, "at_the_top": {"bonds_to_the_slab_Å": {"N1–Si(s)": [1.79], "N1–Rh(s)": [2.02], "O2–Si(s)": [1.68]}, "bader_charge_e": -1.97, "bader_charges_e": {"N1": -0.92, "O2": -1.05}, "work_function_eV": {"clean": 4.84, "with_it": 5.11}, "d_band_centre_of_the_bonded_atoms_when_clean_eV": -2.07, "largest_move_of_a_slab_atom_Å": 0.23, "wavenumbers_cm-1": "349i 128 237 413 566 632", "structure_Å": "N1 0.00 0.00 1.12; O2 0.83 -1.68 1.33; Rh(s) -0.86 -0.32 -0.67; Si(s) 1.24 0.88 0.18; Si(s) -0.17 -2.45 0.22"}}, "run_times": ["a search for a fragment's poses with the learned potential PET-MAD (98 atoms): 147 s on 16 vCPUs (AMD EPYC).", "a search for a step's saddles with the learned potential PET-MAD (98 atoms): 900 s on 16 vCPUs (Intel Xeon).", "rev-vdW-DF2 search for a saddle and its ends in our DFT code, with the learned potential PET-MAD choosing the steps, 2 runs (98 atoms): 541 to 2,322 s each on 16 vCPUs (AMD EPYC, Intel Xeon).", "rev-vdW-DF2 relaxation of a slab in our DFT code (96 atoms): 34 s on 16 vCPUs (AMD EPYC).", "rev-vdW-DF2 single point on a slab in our DFT code, with a search for lower electronic states, 3 runs (96 to 98 atoms): 20 to 263 s each on 16 vCPUs (AMD EPYC).", "r²SCAN+rVV10 single point on a slab in our DFT code, with a search for lower electronic states, 2 runs (96 to 98 atoms): 98 to 180 s each on 16 vCPUs (AMD EPYC, Intel Xeon).", "optB88-vdW single point on a slab in our DFT code, with a search for lower electronic states, 2 runs (96 to 98 atoms): 34 to 56 s each on 16 vCPUs (AMD EPYC, Intel Xeon).", "RPBE single point on a slab in our DFT code, with a search for lower electronic states, 2 runs (96 to 98 atoms): 19 to 103 s each on 16 vCPUs (AMD EPYC, Intel Xeon).", "searches for saddles and their ends with a learned potential, and not DFT (98 atoms): 18 s on one shared H100.", "rev-vdW-DF2 force constants of an adsorbate by finite differences in our DFT code (98 atoms): 254 s on 16 vCPUs (AMD EPYC)."]}